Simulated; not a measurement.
{"film": "amorphous InGaZnO₄", "defect": "one added Cl", "series": "Added Cl atoms in amorphous InGaZnO₄, from site to site", "method": "Plane-wave PAW DFT in our DFT code, at the one k-point (¼, ¼, ¼) and at the film's own fixed lattice. r²SCAN found the structures, with the middle of a smooth cutoff at 330 eV in the searches and then at 540 eV. HSE06, DD-PBE0 and HISS are single points at those structures, at 510 eV. DD-PBE0 has 1/ε∞ = 0.276 of exact exchange, by the film's calculated ε∞, and HISS is a double range-separated hybrid. An even number of electrons was relaxed without spin, and then tested for a lower magnetic state in r²SCAN, but not in the hybrids. \"HSE06, relaxed\" is no single point, but has each structure converged again in HSE06. At each charge DFT relaxed starting structures about the site. Where a first round of those gave a form of the wanted sort, with an even number of electrons, a learned potential proposed more. The lowest form of that sort was taken, which needn't be the lowest in the cell. Where hops were searched, it then settled, step by step, into any lower minimum that it reaches with its charge kept, either over less than 0.2 eV or, if that minimum is no hop away, by a way no higher than its lowest hop. The film wasn't annealed about it. Only the ion Cl⁻ was searched, between the film's atoms or in the place of an O that it pushes out. The first starts lay within about 3.5 Å of the chosen O, and were followed wherever they relaxed to. A formation energy has the Fermi level at the same method's conduction edge, counts Cl from ½Cl₂ at rest, and has Kumagai and Oba's correction for a charge's images. The edges are from a 2×2×2 mesh through Γ. Electrons that spread over more than a quarter of the atoms are the band's, and give no value. Atoms' charges and spins, lengths and harmonic wavenumbers are r²SCAN's, the last with all but the defect's own atoms held. A free energy adds the ideal gases, those atoms' modes and an O₂'s spin states, less the chosen O's three modes for each O of the film that those atoms include or replace, and no other change in the film's vibrations or edges. To see whether the glass itself had relaxed, each of r²SCAN's forms was undone and relaxed, which can miss a gain. A form one hop away wasn't, and may include one. It's the end of a hop that was recorded, and others may end lower. In, Ga and Zn count as bonded to O, F or N within 2.65, 2.35 and 2.5 Å, and to Cl within 0.35 more. Two anions are bonded within 2.1 Å, or 2.3 with Cl. A metal's count of O leaves out an added O₂. Its bond to O is broken or made if it passes that length by 0.15 Å on both sides. Coordinates are in Å from the middle of the defect's anions, or from the O that has most of a lone hole, as are a form's distances to the chosen site and to other forms. The film's change leaves out any atom that is added or taken out, with its bonds.", "film's_making": "The film is modelled by 8 cubic, periodic and stoichiometric cells of 168 atoms, with no surface and no hydrogen of their own. A learned potential cooled each from a melt, at 10 K/ps from 1,900 to 700 K, at no pressure. r²SCAN relaxed the cells to zero pressure, though a cube keeps a shear stress of about 1 GPa, and aged them: it put a vacancy (neutral, and +2) or a proton at each O, or a hydride beside each metal atom, relaxed, undid that and relaxed again, and kept any form that was over 0.04 eV lower with no O–O or metal–metal bond. A wider search can still find lower ones. A sputtered or ALD film isn't made so, and its structure may differ.", "known_errors": "At 30 sites of ten such defects in three compositions, r²SCAN's search was repeated with up to twice the starts and other random shakes. Of their 55 forms, 51 kept their energy within 0.05 eV. The other four differed by 0.3 to 0.5 eV (20 to 35% of r²SCAN's mean gap), two each way, so a search can miss a lower form. In cells four times as large, relaxed again in r²SCAN at the lower cutoff and with no new search, 55 formation energies moved by 0.13 eV, and 39 levels by 0.12 (root mean squares; both about 9% of that gap). Those of charged added O, of two holes and of two trapped electrons moved by up to 0.5. At the same structures, 16 r²SCAN levels differed in VASP by 0.04 eV, and 47 formation energies by 0.08 (root mean squares; 3 and 6% of that gap).", "lab_check": "No energy or level of this defect in an amorphous film was compared with a measurement, so those and their trends with composition are unchecked. In crystals, the enthalpies of making ZnCl₂, GaCl₃ and InCl₃ from their metals' oxides and Cl₂, with O₂ given off, were compared with measured ones, at 298 K and with r²SCAN's harmonic modes. HSE06's were 0.06 eV off for each Cl (a root mean square; 25% of these small enthalpies), within our bar of 0.2 eV, r²SCAN's 28%, DD-PBE0's 24% and HISS's 9%. HSE06's changes between metals were off by 12% of the measured changes, within our bar of 50%. None has dispersion, which would lower these open crystals, so errors may cancel there. HSE06's gap of amorphous InGaZnO₄ is 21% under measured ones, and DD-PBE0's and HISS's are 8 to 9% over.", "cell": {"atoms": "In24 Ga24 Zn24 O96", "side_Å": 12.92, "film's_density_g/cm³": 5.84}, "site": "cell 8, site 114, an O that was chosen at random, apart from its cell's others", "cell's_gap_eV": {"r²SCAN": 1.45, "HSE06": 2.57, "DD-PBE0": 3.51, "HISS": 3.45, "HSE06, relaxed": 2.63}, "calculated_static_permittivity_in_the_correction": 13.1, "charges": [{"charge": "−1", "starting_structures": "45", "it_is": "a chloride ion", "its_anions": [{"atom": "Cl", "its_metals_(and_how_many_O_each_has)": "In at 2.50 Å (5 O), Ga at 2.58 Å (5 O), Ga at 2.68 Å (4 O)", "Bader_charge_e": -0.66}], "from_the_chosen_site_Å": 2.66, "film's_change": {"furthest_move": "O by 2.13 Å", "move_over_0.5_Å": "3 O", "bonds_broken": "2 In–O", "bonds_made": "1 In–O and 1 Ga–O"}, "atoms_within_3.5_Å_xyz": "Cl 0.00 0.00 0.00; In 2.50 -0.12 0.07; Ga -1.34 -2.20 -0.04; Ga -0.58 -0.40 2.59; O -1.86 -1.29 1.50; O -0.67 2.73 -0.03; O 2.09 -0.93 -1.95; O 2.30 2.01 -0.48; O -2.10 -1.47 -1.77; O 2.29 -2.31 0.42; O 0.90 -1.51 2.78; O -0.08 -3.07 -1.32; O -0.45 0.70 -3.26; Ga 1.07 3.20 0.22; Ga -2.13 0.14 -2.66; O 0.19 1.20 3.20; Ga 1.73 -2.64 -1.32", "its_own_atoms'_wavenumbers_cm⁻¹": [277, 207, 148], "formation_energy_eV": {"r²SCAN": -0.67, "HSE06": -0.63, "DD-PBE0": -1.09, "HISS": -1.23, "HSE06, relaxed": -0.66}, "of_which_the_images'_correction_in_r²SCAN_eV": 0.1, "to_add_for_a_free_energy_eV": {"against": "1 bar of Cl₂", "100 °C": 0.35}}], "notes": ["At charge −1, the film doesn't go back once the defect is undone, but in r²SCAN stays 0.06 eV over where it began."], "note_on_the_runs": "A run of rough relaxations has up to four, with the time of all and the steps of the longest.", "run_times": ["rough r²SCAN relaxations of a search, in our DFT code, 13 runs (168 to 169 atoms): 212 to 1,612 s each on 4 vCPUs (AMD EPYC, Intel Xeon).", "relaxations with a learned potential, and not DFT (169 atoms): 7 s on one shared H100.", "r²SCAN relaxation and single point, in our DFT code, 2 runs (168 to 169 atoms): 235 to 379 s each on 8 vCPUs (AMD EPYC, Intel Xeon).", "single points in HSE06, DD-PBE0, HISS, with the search for lower states, in our DFT code (169 atoms): 51 s on one H100.", "HSE06 relaxation and single point, in our DFT code (169 atoms): 39 s on one H100.", "r²SCAN force constants by finite differences, in our DFT code, 2 runs (168 to 169 atoms): 231 to 758 s each on 8 vCPUs (AMD EPYC, Intel Xeon).", "the molecule Cl₂ in each method, with its modes, in our DFT code (2 atoms): 143 s on 8 vCPUs (AMD EPYC).", "rough r²SCAN relaxations of a search, in our DFT code (168 atoms): 45 s on 8 vCPUs (AMD EPYC).", "r²SCAN relaxation and single point, in our DFT code (168 atoms): 18 s on one H100.", "single points in HSE06, DD-PBE0, HISS, with the search for lower states, in our DFT code (168 atoms): 57 s on one H200.", "HSE06 relaxation and single point, in our DFT code (168 atoms): 29 s on one H200.", "single points in r²SCAN, HSE06, DD-PBE0, HISS, with the search for lower states, in our DFT code (168 atoms): 133 s on one H100.", "single points in HSE06, with the search for lower states, in our DFT code (168 atoms): 36 s on one H200."]}